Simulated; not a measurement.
{"formula": "La2Ag3Al", "space_group": "Fmmm", "property": "optical response and colour of a metal", "method": {"name": "r²SCAN", "program": "dft", "known_error": "In our tests on 21 metals, its reflectance near 633 nm missed the measured one by 4 percentage points in the median, but by 19 to 28 in copper, TiN and AuAl₂, and in an earlier test by 38 in VN."}, "notes": ["The spectrum is that of independent particles, without local fields or spin–orbit coupling. The free electrons' damping isn't calculated, but taken as 0.1 eV. The transitions between bands are smeared by 0.1 eV, and their lifetimes, which would smooth peaks and dips, are left out.", "A reflectance is a flat surface's at normal incidence, and the colour is that of its mirror reflection in daylight. They and ε are means over polarisations. The film is free-standing and has that mean ε, and the sunlight is AM1.5G. The sphere is far smaller than the wavelength, and a value for a range is a mean over photon energy.", "r²SCAN puts the filled d bands of Ag too high, so any transitions from them begin too low, in a true metal by some tenths of an eV. r²SCAN misplaces the f levels of La, so the transitions from or to them are unreliable.", "The lowest plasmon is taken as the first energy at which ε₁ rises through zero with an ε₂ under 2, or under 5 if that zero is sharp. The strongest peak of energy loss can lie far higher. Over 8 eV ε₁ often grazes zero, so the plasmon can be many eV wide, and another zero could have counted. Its energy hasn't been tested against measurement."], "caution": "The crystal's structure or ground state is in some doubt; see the notes after the results.", "values": {"unscreened_plasma_energy_of_free_electrons_eV": 3.5, "least_unscreened_plasma_energy_over_polarisations_eV": 3.27, "polarisation_of_plasmon_and_onset": "none, as they are those of the mean ε", "lowest_plasmon_eV": 10.97, "interband_onset_eV": null, "reflectance_percent": {"450 nm": 48, "550 nm": 60, "633 nm": 66, "650 nm": 67}, "permittivity_at_633_nm": {"ε1": -10, "ε2": 13}, "interband_ε2": {"0.5 eV": 81, "0.75 eV": 44, "1 eV": 35, "1.25 eV": 25, "1.5 eV": 22, "2 eV": 12, "3 eV": 6.8, "5 eV": 5.6}, "plasmonic_quality_−ε1/ε2_at_633_nm": 0.8, "colour_CIELAB": {"L*": 82, "a*": 0, "b*": 12, "C*": 12}, "sunlight_absorbed_by_an_opaque_piece_percent": 36, "daylight_through_a_10_nm_film_percent": 38, "width_of_hyperbolic_range_eV": 0.0, "absorption_of_a_small_sphere_in_water_um2_per_um3": {"400 to 700 nm": 30, "700 to 1350 nm": 5.4}, "mean_interband_ε2_from_800_to_2500_nm": 37}, "structure": {"cell": {"a": 7.418, "b": 9.535, "c": 16.648}, "sites": [["La", "8f", 0.25, 0.25, 0.25], ["La", "8g", 0.2393, 0, 0], ["Ag", "8i", 0, 0, 0.1713], ["Ag", "16m", 0, 0.2414, 0.4152], ["Al", "8i", 0, 0, 0.3342]], "relaxed_in": "r²SCAN", "starting_structure": "a calculated one from the Alexandria database"}, "ground_state": {"method": "r²SCAN", "program": "dft", "energy_above_hull_meV_per_atom": 45, "magnetic_order": "none"}, "notes_on_the_results": {"notes": ["The free electrons' plasma energy is 3.50 eV (3.3 along a, 3.6 along b and 3.6 along c). The mean ε₁ first rises through zero at 4.10 eV, but with an ε₂ of 4.9 that is too damped to count as a plasmon. With such a loss a zero counts only if its width is under a fifth of its energy, and this one's width is 1.57 eV. The lowest zero that is sharp, or has little loss, is the plasmon at 10.97 eV.", "Up to 8 eV, the mean ε₂ of the transitions between bands has a local peak of 6.4 at 5.7 eV. It is already over 1 at 0.3 eV, the lowest energy that is looked at, so no onset is given. A clear window, in which it stays under 1 just above the plasmon, is looked for only where the plasmon lies under 5 eV.", "At 633 nm, by axis, ε is −13 + 13i along a, −10 + 13i along b and −7.5 + 12i along c. Depending on the polarisation, it reflects 72% along a, 66% along b and 61% along c, a contrast of 11 points.", "The absorption of a small sphere of it in water has no strong, clear peak between 0.5 and 5 eV, but rises to 67 μm² per μm³ by 5 eV. The sphere's plasmon needs ε₁ near −3.5 and a small ε₂.", "From 3.38 eV to 5.83 eV, ε₁ is negative for one polarisation and positive for another. But to count as hyperbolic it has to be larger in size than ε₂ in both, and no such range is 0.05 eV wide. Within that stretch it comes nearest at 4.18 eV, where ε is −1.8 + 5.1i along a, 1.7 + 5.0i along b and 1.6 + 4.6i along c.", "The remaining notes are on the crystal's structure and ground state.", "Another structure of this formula, one built by analogy with a form of Sm₂Ag₃Al, in space group Cm, lies 29 meV per atom below the crystal."]}, "run_times": {"this_property": ["r²SCAN single point with independent-particle optics (12 atoms, 245 k-points, 214 bands, k·p interpolation between the k-points): 6.3 min on 4 vCPUs (Intel Xeon)."]}}